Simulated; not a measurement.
{"formula": "CaY2Co", "space_group": "P4/mmm", "property": "magnetocrystalline anisotropy and orbital moments", "method": {"name": "r²SCAN with spin–orbit coupling, in the projected form, by second variation, summed by tetrahedra", "program": "dft", "known_error": "On 20 ferromagnetic metals in our tests, given their measured structures and orders, it had the measured easy direction for 16 and the anisotropy constant within a factor of two for 10, but another order can reverse its sign. r²SCAN has no unique form for spins that can tilt. On 60 random magnets with small cells, in the DFT code but with smearing, older PAW data and coarser k-meshes, the spin–orbit part in its multicollinear form, which we trust less, differed from the projected form's by a median of 21%, and had the other sign for 6. In the projected form, second variation came within 10% of self-consistent runs for 56 of the 58 of those that had both."}, "notes": ["The anisotropy is for 0 K, and includes the dipolar energy. We haven't tested the orbital moments against measurements.", "The remaining notes are on the crystal's structure and ground state.", "r²SCAN puts the magnetic metals Cr, Fe and Co too low in energy beside many of their compounds, so one that has been made can seem unstable, most of all where that element is among its competing phases.", "r²SCAN can give a metal moments that are too large, or that the real one lacks, and can choose the wrong order."], "structure": {"cell": {"a": 3.475, "c": 9.352}, "sites": [["Ca", "1a", 0, 0, 0], ["Y", "2h", 0.5, 0.5, 0.3278], ["Co", "1b", 0, 0, 0.5]], "relaxed_in": "r²SCAN", "starting_structure": "a calculated one from the Alexandria database"}, "values": {"anisotropy_constant_MJ_per_m3": -0.041, "anisotropy_energy_meV_per_magnetic_atom": -0.029, "easy_plane_at_right_angles_to": "c", "direction_is_clear_of_the_k_point_error": true, "orbital_moments_μB": {"spins along c": {"Y": -0.007, "Co": 0.058}, "spins along a": {"Y": -0.007, "Co": 0.058}}}, "ground_state": {"method": "r²SCAN", "program": "dft", "energy_above_hull_meV_per_atom": 15, "magnetic_order": "antiferromagnetic"}, "notes_on_the_results": {"notes": ["In the calculated order, spins are parallel out to 7.77 Å, and opposed in half of the Co–Co pairs at 9.35 Å and in none at 9.83 Å. The real crystal's pattern can be another.", "Spin–orbit coupling is added to the collinear state by second variation. In r²SCAN the spin moments within atomic spheres are Y ±0.19 and ±0.14; Co ±1.53 μB.", "The spins lie in the plane at right angles to c. Along c they cost 0.0286 meV per magnetic atom more, so K = −0.041 MJ/m³, to within about 0.003 from the k-points and how they are summed.", "In meV per magnetic atom, the energy along a less that along c is made of −0.0152 from spin–orbit coupling in second variation with smearing, −0.0042 from removing the smearing and −0.0092 from the dipolar fields between the atoms (without a sample's shape). Half the change in each element's spin–orbit energy is Ca +0.0029, Y −0.0182, Co +0.0004. That splits what two elements cause together equally between them, and would add up to the first part if second order were exact.", "Orbital moments are means over a site's atoms, projected on orthogonalised (Löwdin) atomic orbitals, in second variation, and positive where parallel to the atom's spin.", "The dipolar part is summed over the spin density of the run without spin–orbit coupling. It leaves out each atom's field on itself, taking an atom to be all the points that lie nearest to it. With touching spheres as the atoms, it would be −0.0104 meV per magnetic atom, in place of −0.0092.", "In its projected form, r²SCAN sees the spin density only along the direction that is being tested, so a tilt of the spins away from that direction has no exchange field.", "The finest k-mesh has 968 points. The directions' energies are summed on it by tetrahedra, which have no smearing but converge more slowly with the k-mesh. The density, the spin and orbital moments and the elements' shares have a Gaussian smearing of 0.1 eV. The PAW data and the cutoff, of 561 eV, are the defaults of the DFT code."]}, "run_times": {"this_property": ["r²SCAN single point (16 atoms, 121 k-points, spin-polarised): 1.7 min on 8 vCPUs (Intel Xeon).", "NumPy and SciPy, dipolar sum over the spin density: 15 s on 8 vCPUs (Intel Xeon).", "r²SCAN single point with force-theorem magnetic anisotropy, continued from the converged state, 2 runs (16 atoms, 121 k-points, spin-polarised): 6.5 min and 23 min (968-point k-mesh for the non-self-consistent bands) on 8 vCPUs (Intel Xeon).", "Together these used 4.2 vCPU-hours."]}}